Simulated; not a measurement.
{"formula": "Ba4AgIn2", "space_group": "I4/mmm", "property": "electric field gradients and quadrupole couplings", "method": {"name": "r²SCAN", "program": "dft", "known_error": "In our tests on 74 crystals, 83 quadrupole couplings of various elements lay typically 10% from the measured ones, and within 25% four times in five, though small ones can be far off."}, "notes": ["The gradients are for atoms at rest. Vzz is the tensor's principal value of largest size. A coupling is the size of eQVzz/h, for the isotope's tabulated quadrupole moment Q (Stone, IAEA, INDC(NDS)-0833, 2021).", "Spin–orbit coupling is left out, which can move the gradients at and beside In. In our tests it moved some heavy elements' by next to nothing, and Bi's in Bi₂Se₃ by over half."], "caution": "Some of these results are doubtful; see the notes after them.", "structure": {"cell": {"a": 8.531, "c": 8.145}, "sites": [["Ba", "8f", 0.25, 0.25, 0.25], ["Ag", "2a", 0, 0, 0], ["In", "4c", 0, 0.5, 0]], "relaxed_in": "r²SCAN", "starting_structure": "a calculated one from the Alexandria database"}, "values": {"sites": {"Ba": {"Vzz_1e21_V_per_m2": -7.1, "asymmetry": 0.93, "isotope": "137Ba", "quadrupole_coupling_size_MHz": 40.5, "highest_NQR_line_MHz": 23.0}, "Ag": {"Vzz_1e21_V_per_m2": 3.45, "asymmetry": 0.0}, "In": {"Vzz_1e21_V_per_m2": -8.91, "asymmetry": 0.88, "Vzz_axis": "at right angles to c", "isotope": "115In", "quadrupole_coupling_size_MHz": 166, "highest_NQR_line_MHz": 25.9}}}, "ground_state": {"method": "r²SCAN", "program": "dft", "energy_above_hull_meV_per_atom": 67, "magnetic_order": "none"}, "notes_on_the_results": {"notes": ["By Löwdin's projections, In's p orbital along the axis of Vzz holds 0.84 electrons, and the two across it 0.69 each on average. These counts move charge from anions to cations, so they compare only between sites with like neighbours, and to about 0.03 electron. In our tests an imbalance of under 0.2 electron followed the gradient poorly.", "At Ba and Ag, a coarser mesh of k-points may change the gradient by up to a quarter, or by 0.04 × 10²¹ V/m² where it is small.", "Where the asymmetry is near 1, Vzz's sign and axis say little."]}, "run_times": {"this_property": ["r²SCAN single point with electric field gradients (7 atoms, 11×11×11 k-mesh): 9 s on 16 vCPUs (AMD EPYC).", "r²SCAN single point with electric field gradients (7 atoms, 9×9×9 k-mesh): 21 s on 4 vCPUs (AMD EPYC).", "r²SCAN single point (7 atoms, 7×7×7 k-mesh): 20 s on 4 vCPUs (AMD EPYC).", "Together these used 5.1 vCPU-minutes."]}}